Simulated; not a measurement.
{"formula": "C2H5FeN2O2S", "space_group": "P2_1/c", "property": "magnetic ground state among collinear orders", "method": {"name": "r²SCAN+rVV10", "program": "dft", "known_error": "On insulators without a U in our tests, it told rightly whether a magnet has a net moment or is an antiferromagnet in 124 of 135, missed measured ordered moments by 0.4 μB on average, and gave an order to 9 of 22 that really have none. Its competing phases and elements may have used any of our builds. Put on one zero, their energies agreed within 0.13 meV per atom in nine of ten, but about one magnetic run in fifty ended in another state."}, "notes": ["The moments are spins alone, and a site's is that within a sphere whose radius is about 0.4 of its atom's shortest bond.", "A label such as O1 counts that element's sites, in the structure's order.", "Without a U, the gap in r²SCAN+rVV10 of a compound with moments on an open d shell can be several times too narrow."], "caution": "Some of these results are doubtful; see the notes after them.", "structure": {"cell": {"a": 6.766, "b": 12.297, "c": 7.633, "beta": 114.05}, "sites": [["Fe", "4e", 0.0526, 0.0329, 0.3569], ["C", "4e", 0.403, 0.6291, 0.1627], ["C", "4e", 0.4742, 0.1689, 0.1337], ["O", "4e", 0.0727, 0.2438, 0.2304], ["O", "4e", 0.1774, 0.6035, 0.6266], ["N", "4e", 0.0586, 0.162, 0.302], ["N", "4e", 0.1196, 0.5542, 0.7277], ["H", "4e", 0.2756, 0.6852, 0.0773], ["H", "4e", 0.3387, 0.1155, 0.053], ["H", "4e", 0.4207, 0.6731, 0.4431], ["H", "4e", 0.4104, 0.2502, 0.1368], ["H", "4e", 0.5108, 0.6159, 0.0902], ["S", "4e", 0.2772, 0.0037, 0.6605]], "relaxed_in": "r²SCAN+rVV10", "starting_structure": "a measured one from the Crystallography Open Database"}, "values": {"magnetic_order": "antiferromagnetic", "kind_of_order_is_decided_in_this_method": true, "net_moment_μB_per_formula_unit": 0.0, "site_moments_μB": {"Fe": [1.03, -1.03], "O1": [0.1, -0.1], "O2": [0.09, -0.09], "N1": [0.09, -0.09], "N2": [0.08, -0.08]}, "list_of_orders": [{"order": "spins opposed in all of the Fe–Fe pairs at 2.68 Å, all at 5.26 Å, none at 5.59 Å and all at 6.33 Å", "energy_meV_per_magnetic_atom": -422}, {"order": "the ground state's order (spins opposed in all of the Fe–Fe pairs at 2.68 Å, all at 5.26 Å, all at 5.59 Å and all at 6.33 Å)", "energy_meV_per_magnetic_atom": -422}, {"order": "spins opposed in all of the Fe–Fe pairs at 2.68 Å, all at 5.26 Å, all at 5.59 Å and none at 6.33 Å", "energy_meV_per_magnetic_atom": -421}, {"order": "spins opposed in all of the Fe–Fe pairs at 2.68 Å, none at 5.26 Å, none at 5.59 Å and half at 6.33 Å", "energy_meV_per_magnetic_atom": -421}, {"order": "parallel spins (1.4 μB on Fe)", "energy_meV_per_magnetic_atom": 0}]}, "ground_state": {"method": "r²SCAN+rVV10", "program": "dft", "energy_above_hull_meV_per_atom": 447}, "notes_on_the_results": {"notes": ["By their coarse meshes of k-points, the list's energies can be several meV off.", "Some of its opposed spins lie within one molecule or ion, so they may only be paired there, with no long-range order.", "Its volume ends 5% smaller than in the measured structure from which it began. The calculation leaves out thermal and zero-point expansion.", "Spins are opposed in all of the Fe–Fe pairs at 2.68 Å. The spins form alternating (1 1 −1) layers, 2.1 to 3.3 Å apart.", "This is the lowest state found from 22 collinear starts. The list's distances and energies, per Fe, are from rougher runs with fewer k-points, on one structure close to the final one. With the two compared states relaxed and with the full k-points, this state lies 280 meV per Fe below parallel spins. The list leaves out further states, from −421 up."]}}